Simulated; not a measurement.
{"formula": "Rb3Np2ZrS6", "space_group": "C2/m", "property": "orbital make-up of the electronic states", "method": {"name": "r²SCAN+rVV10, with Löwdin's projections of the states", "program": "our DFT code", "known_error": "In our tests on 61 crystals, our DFT code and VASP agreed within 0.05 eV on a centre and 1 point on a share nine times in ten, but another choice of orbitals often changes a share by 10 to 60% of itself, and typically moves a centre by 0.1 eV, or by 0.3 for an early metal's d and 0.7 for a metal's p."}, "notes": ["Our DFT code projects the states on free atoms' orbitals, made orthogonal by Löwdin's method, and our own script averages over energy, so counts and shares are approximate.", "A shell's centre is the mean energy of the middle 80% of its filled states, over all its element's atoms, and its marks are the means around their 10% and 90% points. Its count includes its share of the bonds, so a formally empty shell has one too.", "Energies are from the Fermi level, and states are counted down to −12 eV, or −17 for Rb 4p, Np 6d, Zr 4d and S 3p. A shell may have gaps between its marks, so its centre is a mean and needn't be a level. Weight in a distant band can pull a mark far out, and the centre too.", "In reality the 5f states of Np are much changed by spin–orbit coupling and by correlation, which are left out, so their figures are only a rough guide.", "Densities of states are of both spins, and are converged to about 5%, except beside narrow peaks and in dips. Those at the Fermi level are averaged over about 0.1 eV, so beside a steep edge they take in its tail.", "The empty d shell of Rb isn't projected on, though those of Ca, Sr and Ba are. So the other atoms' figures take in part of that weight, and can read up to about a fifth higher than they would beside one of those three.", "The rest of the states lies in shells that aren't named, such as most elements' outer s, or in no orbital, as between the atoms. Most metals' empty p shells aren't projected on, so their neighbours' counts and shares take in part of that weight.", "The d shell of Np is wide enough to take in part of the neighbours' states, so its weight in the filled states and at the Fermi level can be too high.", "These states are calculated without spin–orbit coupling, which would split Rb 4p.", "The remaining notes are on the crystal's structure and ground state.", "A partly filled 5f shell has several states in r²SCAN, and a calculation can end in one that is up to 0.1 eV per atom above the lowest, with another gap and another ranking of the magnetic orders. In our tests, r²SCAN's volumes for metals with moments on uranium, plutonium or americium ran from 6% too small to 15% too large.", "The ground state's moments on neptunium are the spins alone, without the orbital moments that spin–orbit coupling brings. The real moments on neptunium, and their order, may be quite different, and in many such metals they vanish.", "DFT can miss strong correlation in the 5f bands of neptunium, so the real states at the Fermi level may be quite different.", "r²SCAN+rVV10 can give a metal moments that are too large, or that the real one lacks, and can choose the wrong order."], "caution": "The crystal's structure or ground state is in some doubt; see the notes after the results.", "values": {"filled_shells": {"Rb 4p": {"electrons_per_atom": 6.0, "centre_eV": -12.62, "lower_mark_eV": -13.3, "upper_mark_eV": -12.4}, "Np 6d": {"electrons_per_atom": 2.0, "centre_eV": null, "lower_mark_eV": null, "upper_mark_eV": -2.2}, "Np 5f": {"electrons_per_atom": 4.2, "centre_eV": -1.18, "lower_mark_eV": -2.6, "upper_mark_eV": -0.8}, "Zr 4d": {"electrons_per_atom": 2.7, "centre_eV": null, "lower_mark_eV": null, "upper_mark_eV": -0.3}, "S 3p": {"electrons_per_atom": 4.8, "centre_eV": -4.03, "lower_mark_eV": -5.2, "upper_mark_eV": -3.1}}, "states_at_the_fermi_level_per_eV_per_atom": 0.3, "mean_states_per_eV_per_atom_in_ranges_from_the_fermi_level": {"−1.5 to 0 eV": 0.5, "−0.3 to 0 eV": 0.24, "0 to 0.3 eV": 0.27, "0 to 1.5 eV": 0.69}, "shares_at_the_fermi_level_percent": {"Zr 4d": 45, "Np 5f": 20, "Np 6d": 17, "S 3p": 10, "the rest": 9}, "states_at_the_fermi_level_per_eV_per_atom_of_its_element": {"Np 6d": 0.31, "Np 5f": 0.36, "Zr 4d": 1.63, "S 3p": 0.059}}, "structure": {"cell": {"a": 7.003, "b": 12.046, "c": 7.971, "beta": 106.67}, "sites": [["Rb", "2a", 0, 0, 0], ["Rb", "4g", 0, 0.3305, 0], ["Np", "4h", 0, 0.1694, 0.5], ["Zr", "2d", 0, 0.5, 0.5], ["S", "4i", 0.2522, 0, 0.6943], ["S", "8j", 0.2251, 0.3421, 0.696]], "relaxed_in": "r²SCAN+rVV10", "starting_structure": "a calculated one from the Alexandria database"}, "ground_state": {"method": "r²SCAN+rVV10", "program": "our DFT code", "energy_above_hull_meV_per_atom": 31, "magnetic_order": "antiferromagnetic", "kind_of_order_is_decided_in_this_method": false}, "notes_on_the_results": {"notes": ["Part of Np 6d lies far down, among the s bands, which pull its lower mark down to −13.9 eV, and can pull its centre too, which comes out at −5.60 eV, so neither is given as a value.", "Part of Zr 4d lies far down, among the s bands, which pull its lower mark down to −9.5 eV, and can pull its centre too, which comes out at −3.89 eV, so neither is given as a value.", "Within 1.5 eV of the Fermi level the density of states, per eV and atom and averaged over about 0.1 eV, is highest (1.62) at −1.15 eV. It stays above half of that from −1.33 to −0.93 eV. Within 1.5 eV of the Fermi level it is lowest (0.015) at −0.55 eV.", "The remaining notes are on the crystal's structure and ground state.", "The magnetic order is undecided, since the lowest states are too close to rank with confidence."]}, "run_times": {"this_property": ["Our DFT code, r²SCAN+rVV10 single point with density of states (24 atoms, 108 k-points, 605-point k-mesh for the density of states, spin-polarised): 6.0 min on 16 vCPUs (Intel Xeon)."]}}